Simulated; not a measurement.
{"formula": "Y4ZrN5", "space_group": "I4/m", "property": "relaxed structure and formation energy", "method": {"name": "r²SCAN", "program": "dft", "known_error": "On compounds other than oxides and halides in our tests, it missed measured formation enthalpies by 0.06 eV per atom and volumes by 1.6% on average. Its competing phases and elements may have used any of our builds. Put on one zero, their energies agreed within 0.13 meV per atom in nine of ten, but about one magnetic run in fifty ended in another state."}, "notes": ["A learned potential took the relaxation's first steps, and DFT finished it. No distortion of lower symmetry was looked for, except any that an order of spins or orbitals brings, so the crystal may be unstable against one.", "The hull is built from a list of measured and predicted phases of these elements, in the same method. Most of those were relaxed by a learned potential and then loosely by DFT, which in a few left the potential's cell as it was.", "In our tests the cohesive energies of 22 transition metals missed by 0.4 eV per atom on average, and a compound carries its elements' errors in proportion.", "The states at the Fermi level are averaged over about 0.1 eV.", "A label such as N1 counts that element's sites, in the structure's order.", "The formation energy is relative to hcp Y (ferromagnetic in r²SCAN, unlike the real metal; the moments lower that metal by about 40 meV per Y atom), ω-Zr (lower in r²SCAN than its usual form) and N₂ molecules.", "Our list of phases has no other structure of this formula, so none was compared."], "values": {"formation_energy_eV_per_atom": -1.967, "energy_above_hull_meV_per_atom": 9, "cohesive_energy_eV_per_atom": 6.58, "band_gap_eV": 0.0, "states_at_fermi_level_per_eV_per_atom": 0.15, "unenhanced_sommerfeld_coefficient_mJ_per_K2_per_mol_of_atoms": 0.34, "density_g_per_cm3": 6.13, "volume_Å3_per_atom": 13.99, "magnetic_order": "none", "dimensions_of_bonding": 3, "is_polar": false, "nearest_neighbours_Å": {"Zr–N": 2.3, "Y–N": 2.4}, "neighbours": {"Y": "6 N (1 at 2.40, 4 at 2.41 and 1 at 2.52 Å), 9 Y (4 at 3.40 and 5 at 3.42 Å) and 3 Zr at 3.41 Å [YN₆ octahedron, angles 85 to 93°]", "Zr": "6 N (4 at 2.30 and 2 at 2.41 Å) and 12 Y at 3.41 Å [ZrN₆ octahedron]", "N1": "4 Y at 2.40 Å and 2 Zr at 2.41 Å", "N2": "1 Zr at 2.30 Å and 5 Y (4 at 2.41 and 1 at 2.52 Å)"}, "lowest_mixture_of_other_formulas": [{"formula": "Y5ZrN6", "space_group": "C2/m", "share_of_atoms": 0.9, "formation_energy_eV_per_atom": -1.976, "structure_is_from": "Alexandria"}, {"formula": "YZrN2", "space_group": "R-3m", "share_of_atoms": 0.1, "formation_energy_eV_per_atom": -1.974, "structure_is_from": "Alexandria"}], "energy_above_that_mixture_meV_per_atom": 9}, "structure": {"cell": {"a": 7.617, "c": 4.824}, "sites": [["Y", "8h", 0.2008, 0.3996, 0], ["Zr", "2a", 0, 0, 0], ["N", "2b", 0, 0, 0.5], ["N", "8h", 0.0953, 0.7132, 0]], "relaxed_in": "r²SCAN", "before_relaxation": {"source": "a calculated one from the Alexandria database", "space_group": "I4/m", "cell": {"a": 7.656, "c": 4.851}, "sites": [["Y", "8h", 0.2008, 0.3996, 0], ["Zr", "2a", 0, 0, 0], ["N", "2b", 0, 0, 0.5], ["N", "8h", 0.0956, 0.7125, 0]]}}, "notes_on_the_results": {"notes": ["Through its 6 N, Y shares edges with 9 Y and 3 Zr, and corners with 5 Y (Y–N–Y 175 to 180°) and 1 Zr. Through its 6 N, Zr shares edges with 12 Y, and corners with 4 Y and 2 Zr (Zr–N–Zr 180°).", "The relaxed crystal is itself among the listed phases, one from Alexandria.", "No lower state came from starting with parallel spins."]}, "run_times": {"relaxation_and_ground_state": ["The learned potential PET-MAD, first guess at the structure, which DFT may not use (10 atoms): 14 s on 4 vCPUs (AMD EPYC).", "r²SCAN single point, 5 runs (10 atoms): from 4 s (256 k-points, light settings) to 12 s (256 k-points, spin-polarised, light settings) on 4 vCPUs, summing to 43 s.", "r²SCAN relaxation, 2 runs (10 atoms): 12 s (256 k-points, 5 steps) and 24 s (640 k-points, 4 steps) on 4 vCPUs.", "r²SCAN single point with band energies (10 atoms, 320 k-points, bands at 201 k-points): 21 s on 4 vCPUs (Intel Xeon 6975P-C).", "Together these used 7.6 vCPU-minutes."]}}